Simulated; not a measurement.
{"formula": "Sc2MgHfP4", "space_group": "P2/m", "property": "electric field gradients and quadrupole couplings", "method": {"name": "r²SCAN", "program": "dft", "known_error": "In our tests on 74 crystals, 83 quadrupole couplings of various elements lay typically 10% from the measured ones, and within 25% four times in five, though small ones can be far off."}, "notes": ["The gradients are for atoms at rest. Vzz is the tensor's principal value of largest size. A coupling is the size of eQVzz/h, for the isotope's tabulated quadrupole moment Q (Stone, IAEA, INDC(NDS)-0833, 2021). A site's number counts its element's sites in the structure's order.", "Spin–orbit coupling is left out, which can move the gradients at and beside Hf. In our tests it moved some heavy elements' by next to nothing, and Bi's in Bi₂Se₃ by over half."], "caution": "Some of these results are doubtful; see the notes after them.", "structure": {"cell": {"a": 6.491, "b": 3.748, "c": 6.517, "beta": 109.49}, "sites": [["Sc", "1a", 0, 0, 0], ["Sc", "1f", 0, 0.5, 0.5], ["Mg", "1e", 0.5, 0.5, 0], ["Hf", "1g", 0.5, 0, 0.5], ["P", "2m", 0.2513, 0, 0.7464], ["P", "2n", 0.2517, 0.5, 0.2543]], "relaxed_in": "r²SCAN", "starting_structure": "a calculated one from the Alexandria database"}, "values": {"sites": {"Sc1": {"Vzz_1e21_V_per_m2": -0.44, "asymmetry": 0.67, "Vzz_axis": "towards a neighbouring P", "isotope": "45Sc", "quadrupole_coupling_size_MHz": 2.36, "highest_NQR_line_MHz": 0.482}, "Sc2": {"Vzz_1e21_V_per_m2": 0.46, "asymmetry": 0.27, "Vzz_axis": "at 14° to its shortest bond (to P)", "isotope": "45Sc", "quadrupole_coupling_size_MHz": 2.46, "highest_NQR_line_MHz": 0.524}, "Mg": {"Vzz_1e21_V_per_m2": 0.39, "asymmetry": 0.1, "isotope": "25Mg", "quadrupole_coupling_size_MHz": 1.9, "highest_NQR_line_MHz": 0.568}, "Hf": {"Vzz_1e21_V_per_m2": -4.8, "asymmetry": 0.45, "isotope": "177Hf", "quadrupole_coupling_size_MHz": 391, "highest_NQR_line_MHz": 82.1}, "P1": {"Vzz_1e21_V_per_m2": 0.22, "asymmetry": 0.59}, "P2": {"Vzz_1e21_V_per_m2": -0.93, "asymmetry": 0.06}}}, "ground_state": {"method": "r²SCAN", "program": "dft", "energy_above_hull_meV_per_atom": 44, "magnetic_order": "none"}, "notes_on_the_results": {"notes": ["At Sc1, a coarser mesh of k-points changes the gradient by 7%.", "At Mg, Hf, P1 and P2, a coarser mesh of k-points may change the gradient by up to a quarter, or by 0.04 × 10²¹ V/m² where it is small."]}, "run_times": {"this_property": ["r²SCAN single point with electric field gradients, 2 runs (8 atoms): 16 s (1,260 k-points) and 22 s (2,662 k-points) on 16 vCPUs (AMD EPYC)."]}}